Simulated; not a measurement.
{"formula": "Rb2Ag4S3", "space_group": "C2/m", "property": "point defect", "of": {"defect": "interstitial S"}, "method": {"name": "r²SCAN supercell at one k-point, searched from several starting structures in PBEsol, corrected for its size, and set against HSE06's band edges", "program": "VASP 6.6.1, with our DFT code for the band edges and the permittivity, and pydefect 0.10.1 for the correction"}, "notes": ["Charges from 0 to −2 were calculated, in a supercell of 54 atoms whose images lie 11.1 Å apart. There, at one mean-value k-point, away from Γ, VASP relaxed nine defect structures with PBEsol, and then, with r²SCAN, the best at each charge that the defect held. A relaxation stops, often at its first step in the second functional, once it is predicted to gain under 4 meV more in the first or 8 meV in the second, and that gain is counted. One that runs out of steps may have up to 50 meV left. The size correction (after Kumagai and Oba) uses a static permittivity of 8 to 22 by axis, from our DFT code's perturbation theory with r²SCAN. That functional gives this crystal a direct gap of only 0.44 eV, so the permittivity is a rough one, from a coarse k-mesh that avoids the points of high symmetry.", "The remaining notes are on the crystal's structure and ground state.", "r²SCAN puts Cu's and Ag's filled d levels too high, so such a compound's gap is typically 0.6 to 1.1 eV too narrow, and can close."], "caution": "Some of these results are doubtful; see the notes after them.", "structure": {"cell": {"a": 18.093, "b": 4.3, "c": 11.851, "beta": 108.39}, "sites": [["Rb", "4i", 0.1688, 0, 0.3407], ["Rb", "4i", 0.3113, 0, 0.1581], ["Ag", "4i", 0.0841, 0, 0.5833], ["Ag", "4i", 0.0873, 0, 0.0079], ["Ag", "4i", 0.4813, 0, 0.8688], ["Ag", "4i", 0.4882, 0, 0.6258], ["S", "4i", 0.0324, 0, 0.7742], ["S", "4i", 0.347, 0, 0.8929], ["S", "4i", 0.3614, 0, 0.4596]], "relaxed_in": "r²SCAN", "starting_structure": "a calculated one from the Materials Project"}, "values": {"host_band_gap_eV": 0.94, "stable_charges": [0], "further_charges_may_be_stable": true, "transition_levels": [], "formation_energy_with_fermi_level_at_valence_band_top_eV": {"0": 0.92, "-2": 3.45}, "formation_energy_with_fermi_level_in_mid_gap_eV": 0.92, "growth_for_these_energies": {"favours_the_defect": "most", "chemical_potentials_from_elements_at_0_K_eV": {"S": -0.27}, "in_equilibrium_with": ["solid RbAgS from Alexandria", "solid RbAg₅S₃ from the Materials Project", "solid Rb₂S₃ from the Materials Project"]}, "opposite_growth": {"chemical_potentials_from_elements_at_0_K_eV": {"S": -0.6}, "in_equilibrium_with": ["elemental Ag", "solid RbAgS from Alexandria", "solid RbAg₅S₃ from the Materials Project"], "adds_to_formation_energy_eV": 0.33}}, "ground_state": {"method": "r²SCAN", "program": "our DFT code", "energy_above_hull_meV_per_atom": 1, "magnetic_order": "none"}, "notes_on_the_results": {"notes": ["Aligned by the mean electrostatic potential, HSE06's valence-band top lies 0.42 eV below r²SCAN's, and its conduction-band bottom 0.10 eV above r²SCAN's, whose gap is 0.42 eV with the supercell's settings. Unless it is said below, a deep level stays put while those edges move, so its depth changes by that edge's shift.", "The defect is neutral at every Fermi level, with no level in the gap. No negative state was found to be stable in the gap (though the crossing (0/−2) lies only 0.33 eV inside the conduction band).", "At a charge of 0, it has 1 S at 2.07 Å.", "These energies put the crystal 1 meV per atom above its competing phases of other formulas, which is within the functional's error, so it is taken as level with them, which narrows the chemical potentials' range or fixes them. From its element at 0 K, whatever else that would form, it costs 0.27 eV less.", "At a charge of 0 at least one starting structure didn't settle, or rearranged the whole cell, and is left out. No run was made at a positive charge, since the search stops where PBEsol shows no level of the defect's own for more holes, so such a state isn't ruled out.", "At a charge of −2, where it isn't stable, the last carriers may be the band's own, which only so small a cell holds near the defect. Only its likeliest places were calculated, so a lower one may have been missed. Only the nearest neighbours are listed, so longer bonds may be left out."], "on_the_method": {"known_error": "This sort of defect wasn't checked systematically, but donors' levels deeper than 0.1 eV were 0.4 eV from measured ones on average, and anion vacancies' 0.6 eV; formation energies were 0.5 eV off for Schottky and Frenkel pairs, nearly all in halides, and a like calculation of neutral oxygen vacancies was 0.8 eV off."}}, "run_times": {"this_property": ["Our DFT code, r²SCAN single point (18 atoms, 24 k-points): 15 s on 4 vCPUs (AMD EPYC).", "Our DFT code, HSE06 single point, 2 runs (18 atoms, 60 k-points): 3.3 to 4.1 min each on 32 vCPUs (AMD EPYC).", "Our DFT code, r²SCAN single point with band energies (18 atoms, 60 k-points, bands at 4 k-points): 25 s on 4 vCPUs (AMD EPYC).", "Our DFT code, r²SCAN DFPT permittivity and Born charges with their ground state (18 atoms, 25 k-points): 4.7 min on 16 vCPUs (AMD EPYC).", "Our DFT code, r²SCAN DFPT Γ-point phonons with their ground state (18 atoms, 25 k-points): 23 min on 16 vCPUs (AMD EPYC).", "pydefect, finite-size charge corrections, 5 runs: 2 to 3 s each on 4 vCPUs (AMD EPYC), summing to 13 s.", "Its runs, timed or not, include those on the perfect crystal, and any on an element, but not those behind its hull of competing phases."]}}